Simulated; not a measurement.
{"property": "formation energy and charge levels of a defect in a 2D semiconductor or insulator", "host": "monolayer SnS₂ (1T)", "formula": "SnS2", "defect": "Hf on a site of S", "symbol": "Hf_S", "series": ["Atoms on a site of S, in monolayer SnS₂, with what is put in changing", "Monolayers with Hf on the site of an anion, with the host changing"], "method": "Plane-wave PAW DFT in our DFT code, on a free-standing monolayer that repeats only in its plane, with no symmetry and no vibrations. r²SCAN+rVV10 made 85 rough relaxations in a cell of 36 sites at one k-point, from different sites, remade bonds, random moves and net spins, and from the lowest neutral shapes among 120 relaxations in a learned potential. The search had no starts from the learned potential PET-MAD. In 3,051 other cases its starts gave a neutral form over 0.1 eV (4% of a typical gap) below the other first starts' in 1.0%, and such a form of another defect in 2.4%. That test covered only neutral states. r²SCAN+rVV10 relaxed the lowest few at each charge in the main cell of 108 sites at Γ, and HSE06, which has no dispersion here, relaxed the lowest few of those, and each charge's shape at the next. r²SCAN+rVV10 also tried HSE06's lowest. rev-vdW-DF2 relaxed only r²SCAN+rVV10's lowest, or failing that HSE06's. Each of these three functionals has its own lattice, which is held. Forces were brought under 0.025 eV/Å. The charges from −2 to +2 were tried. The screened hybrid is a single point on HSE06's structure. It is r²SCAN with a share of exact exchange that follows the sheet's calculated screening, from 13% at short range to 100% at long range. Spin–orbit coupling is only in the values that name it, which are single points with any moment along the normal. Each listed charge's lowest state in the main cell was tested by our DFT code's search for lower electronic states. A charged cell is corrected to a lone defect by our own form of the dielectric-slab correction (after Komsa and others, Phys. Rev. X 4, 031044), with r²SCAN+rVV10's static polarisabilities and the far atoms' potentials.", "lab_check_and_known_error": "This kind missed its lab check for levels, sites and ionisation energies, and passed it for the type of doping. The levels were measured by tunnelling in Mo and W dichalcogenides on substrates, while these sheets are free, and are themselves uncertain by 0.1 to 0.35 eV. With spin–orbit shifts added, HSE06's one-electron levels missed 21 measured depths by 0.30 eV on average (14% of the gap, against a mark of 10%), mostly by being shallower, and ordered 87% of clearly different pairs rightly. Its charge transition levels missed 12 by 0.29 eV (15%), the screened hybrid's by 0.27 (14%), and both ordered only 55% rightly. HSE06 had the measured type of doping in 24 of 26 cases, and the site, shape or spin in 10 of 14, some of them measured on thicker crystals, and two hosts' ionisation energies missed by 3% on average. Before doubtful measurements were set aside those were 25 of 29, 10 of 15 and, for three hosts, 6%. No formation energy was checked against a measurement. In r²SCAN+rVV10, and mostly in Mo and W dichalcogenides, a cell about twice as large moved formation energies and levels by 0.02 eV on average (under 1% of the mean energy or gap), though a shallow carrier's can move by 0.2. In that functional VASP repeated 49 formation energies to 0.02 eV on average (0.7% of their mean size), and 99 levels to under 0.01 eV (0.3% of the gap). In 59 cases from across this kind, a search with three times the starts found an HSE06 state that was over 0.1 eV lower (4% of a typical gap) at 10 of 195 charges, by up to 0.85 eV, though at none in a Mo or W dichalcogenide.", "definitions": "A defect counts as named while its guests stay near their sites and no other atom leaves its own by most of a bond. Other defects of the same atoms, such as swaps, weren't searched in full. Charge transition levels are thermodynamic, between the lowest shapes and spins found at each charge, and include the weakly screened energy of charging a sheet in vacuum. Of the band gaps, only the screened hybrid's and G₀W₀'s have that energy too, so a level just beyond another method's edge (a negative depth) can be inside a free sheet's gap. The screened hybrid's depths can be a few tenths of an eV too large, as its gap is mostly wider than G₀W₀'s and lacks spin–orbit coupling. A substrate or a dielectric would narrow the gap, and make donors and acceptors shallower. A carrier spreads over the cell if its mean weight on the outer half of the atoms is over 60% of that on all. A charge that is only such a carrier isn't counted, and a method that doesn't hold a charge has no value for its levels. A defect that is positive at mid-gap acts as a donor, and one that is negative as an acceptor, while a neutral one may still be a deep trap. There two charges are given where a level lies within 0.1 eV, and a neutral defect's spread carrier counts as given up. The screening length is 2π times the in-plane polarisability. One-electron levels are Kohn–Sham eigenvalues above that method's valence band, aligned by the far atoms with no charge correction. They're among the ten bands on either side of the last filled one, less those that spread over the cell. Without spin or spin–orbit coupling each holds two electrons. HSE06's solid reservoirs have r²SCAN+rVV10's cells, which are scaled to its own minimum unless they hold layers, chains or molecules. In a limit that is rich in one of the host's elements, the monolayer sets the other's, and no further compound is considered. A method in which the monolayer is unstable against its elements has no such limits. Heights count from the bent sheet, and nearest atoms are in Å from the defect's middle, with z along the normal. Moments are Hirshfeld's. A small v is a vacancy.", "notes": ["In HSE06 and r²SCAN+rVV10 neutral Hf_S is metastable, since the same atoms are lower as another defect, which is described at the end. No barrier between them was calculated, and no other neutral value is of that form.", "At the charge +2 the atoms ended in HSE06 as another defect than when neutral, or didn't settle, so the levels and the stable charges leave it out.", "In HSE06 the level to the charge -2 lies well inside the conduction band, and isn't listed."], "host_values": {"lattice_constants_Å": {"HSE06": [3.66], "r²SCAN+rVV10": [3.655], "rev-vdW-DF2": [3.683]}, "bonds_in_HSE06_Å": {"Sn–S": [2.56]}, "band_gap_eV": {"HSE06": 2.52, "screened hybrid": 3.58, "r²SCAN+rVV10": 1.95, "rev-vdW-DF2": 1.48, "r²SCAN+rVV10 with spin–orbit coupling": 1.96, "G₀W₀ from r²SCAN, on HSE06's structure": 3.38}, "valence_band_from_the_vacuum_eV": {"HSE06": -7.44, "screened hybrid": -8.03, "r²SCAN+rVV10": -7.11, "rev-vdW-DF2": -6.95, "r²SCAN+rVV10 with spin–orbit coupling": -7.11}, "static_screening_length_in_r²SCAN+rVV10_Å": 46.2, "carriers_trapped_by_the_perfect_sheet": {"about": "In the same cells and methods, the sheet with no defect was searched for a pair of holes or of electrons that traps itself, from joined atoms and broken bonds, and in HSE06 for a single carrier, from a few distortions. A positive depth means that they are lower trapped than in the band, and a negative one that the state is metastable. No barrier to trapping was calculated, and none of this was checked against a measurement.", "states": [{"carriers": "two holes", "structure_in_HSE06": "Of the host's atoms, these have drawn together: S–S from 3.66 to 2.11 Å. Of the host's atoms, these have drawn apart: S–Sn from 2.56 to 3.73 Å and S–Sn from 2.56 to 3.74 Å. The sheet bends by 0.2 Å across the cell.", "transition": "(+2/0)", "above_the_valence_band_eV": {"HSE06": 0.08, "screened hybrid": 0.51, "r²SCAN+rVV10": -0.37}}]}, "formation_energy_eV_per_formula_unit": {"HSE06": -1.36, "r²SCAN+rVV10": -1.38, "rev-vdW-DF2": -1.11}}, "formation_energy_when_neutral_eV": {"caution": "Some of these results are doubtful; see the notes after them.", "from hcp Hf and α-S": {"HSE06": 1.68, "r²SCAN+rVV10": 1.93, "rev-vdW-DF2": 1.3}, "on the two limits": "They are lower bounds, since a guest's own compounds with the host's elements may form first, which can raise them by several eV.", "Sn-rich, with Hf from hcp Hf": {"HSE06": 1.0, "r²SCAN+rVV10": 1.24, "rev-vdW-DF2": 0.74}, "S-rich, with Hf from hcp Hf": {"HSE06": 1.68, "r²SCAN+rVV10": 1.93, "rev-vdW-DF2": 1.3}, "notes_on_the_results": {"caution": ["At the charge 0 the same atoms were 2.8 eV lower as another defect, in HSE06, which isn't counted."]}}, "charge_with_the_Fermi_level_at_mid_gap": {"HSE06": "0", "screened hybrid": "0", "r²SCAN+rVV10": "0", "rev-vdW-DF2": "0"}, "charges_stable_within_the_gap": {"HSE06": [1, 0], "screened hybrid": [1, 0, -1]}, "charge_transition_levels": [{"transition": "(+1/0)", "caution": "Some of these results are doubtful; see the notes after them.", "from_the_vacuum_eV": {"HSE06": -6.31, "screened hybrid": -6.34, "r²SCAN+rVV10": -6.28, "rev-vdW-DF2": -6.4, "r²SCAN+rVV10 with spin–orbit coupling": -6.28}, "above_the_valence_band_eV": {"HSE06": 1.13, "screened hybrid": 1.69, "r²SCAN+rVV10": 0.83, "rev-vdW-DF2": 0.55, "r²SCAN+rVV10 with spin–orbit coupling": 0.83}, "below_the_conduction_band_eV": {"HSE06": 1.39, "screened hybrid": 1.9, "r²SCAN+rVV10": 1.12, "rev-vdW-DF2": 0.94, "r²SCAN+rVV10 with spin–orbit coupling": 1.13}, "notes_on_the_results": {"caution": ["At the charge +1 the same atoms were 0.8 eV lower as another defect, in HSE06, which isn't counted. At the charge 0 the same atoms were 2.8 eV lower as another defect, in HSE06, which isn't counted."]}}, {"transition": "(0/-1)", "caution": "Some of these results are doubtful; see the notes after them.", "from_the_vacuum_eV": {"HSE06": -4.85, "screened hybrid": -4.89, "r²SCAN+rVV10": -5.0, "rev-vdW-DF2": -5.25, "r²SCAN+rVV10 with spin–orbit coupling": -5.0}, "above_the_valence_band_eV": {"HSE06": 2.59, "screened hybrid": 3.14, "r²SCAN+rVV10": 2.11, "rev-vdW-DF2": 1.7, "r²SCAN+rVV10 with spin–orbit coupling": 2.11}, "below_the_conduction_band_eV": {"HSE06": -0.06, "screened hybrid": 0.45, "r²SCAN+rVV10": -0.16, "rev-vdW-DF2": -0.21, "r²SCAN+rVV10 with spin–orbit coupling": -0.15}, "notes_on_the_results": {"caution": ["At the charge 0 the same atoms were 2.8 eV lower as another defect, in HSE06, which isn't counted. At the charge -1 the same atoms were 0.4 eV lower as another defect, in HSE06, which isn't counted."]}}], "agreement_of_the_methods": "HSE06, r²SCAN+rVV10 and rev-vdW-DF2 agree on the sign of the formation energy from the elements, and span 0.63 eV, or 33% of the largest. HSE06, screened hybrid, r²SCAN+rVV10 and rev-vdW-DF2 agree on its charge at mid-gap. From the vacuum, the 4 functionals' (+1/0) levels span 0.12 eV, or 5% of HSE06's gap. From the vacuum, the 4 functionals' (0/-1) levels span 0.40 eV, or 16% of HSE06's gap.", "states": [{"charge": 1, "method": "HSE06", "net_spin_μB": 1, "structure": "One Hf lies 0.33 Å beyond the sheet's outer plane of atoms, bridging two atoms, with 2 S at 2.34 and 2.38 Å and 3 Sn at 2.76, 3.26 and 3.69 Å. A site of S is empty, and around it Sn–Sn is 3.55, 3.65 and 3.74 Å, against 3.66 Å in the perfect sheet. Of the host's atoms, these have drawn apart: S–Sn from 2.56 to 3.30 Å and S–Sn from 2.56 to 3.34 Å. The sheet bends by 0.3 Å across the cell.", "largest_moments_μB": ["Sn 0.24", "S 0.16", "Hf 0.12", "S 0.12", "S 0.11", "S 0.05"], "Bader_charges_e": ["Hf +1.72"], "one_electron_levels_in_the_gap_eV": {"HSE06": ["0.09: up, filled, 61% on S, 21% on Hf, 18% on Sn", "0.52: up, filled, 59% on S, 25% on Sn, 16% on Hf", "1.19: up, filled, 58% on S, 32% on Sn, 9% on Hf", "2.34: up, empty, 58% on S, 31% on Sn, 11% on Hf", "0.18: down, filled, 59% on S, 23% on Hf, 19% on Sn", "0.62: down, filled, 61% on S, 25% on Sn, 14% on Hf", "2.09: down, empty, 57% on S, 34% on Sn, 10% on Hf", "2.36: down, empty, 58% on S, 31% on Sn, 10% on Hf"], "r²SCAN+rVV10 with spin–orbit coupling": ["0.04: filled", "0.11: filled", "0.44: filled", "0.53: filled", "1.00: filled", "1.53: empty", "1.77 (×2): empty"]}, "charge_correction_eV": 0.68, "nearest_atoms": ["Hf 0.67 0.34 1.55", "Sn -0.68 -2.29 0.18", "S 2.89 -0.39 1.45", "S 1.02 2.69 1.39", "Sn -2.54 0.70 -0.23", "Sn 1.08 0.62 -1.17", "S -4.30 -0.29 1.41", "S -2.55 -3.47 1.56", "S -2.48 2.85 1.28", "S -2.55 -1.47 -1.52", "S 1.36 -3.55 1.45"]}, {"charge": 0, "method": "HSE06", "net_spin_μB": 0, "structure": "One Hf lies 0.24 Å outwards and 1.39 Å sideways from a site of S, with 2 S at 2.39 Å and 3 Sn at 2.76 and 3.22 (×2) Å. Of the host's atoms, these have drawn apart: S–Sn from 2.56 to 3.03 Å, S–Sn from 2.56 to 3.04 Å and S–Sn from 2.56 to 3.32 Å (×2). The sheet bends by 0.3 Å across the cell.", "Bader_charges_e": ["Hf +1.72"], "one_electron_levels_in_the_gap_eV": {"HSE06": ["0.07: filled, 92% on S, 8% on Sn", "0.28: filled, 62% on S, 20% on Hf, 18% on Sn", "0.62: filled, 59% on S, 24% on Sn, 17% on Hf", "1.01: filled, 63% on S, 28% on Sn, 9% on Hf", "2.40: empty, 58% on S, 32% on Sn, 10% on Hf"], "r²SCAN+rVV10 with spin–orbit coupling": ["0.08 (×2): filled", "0.23 (×2): filled", "0.55 (×2): filled", "0.93 (×2): filled", "1.83 (×2): empty"]}, "nearest_atoms": ["Hf 0.60 0.35 1.45", "Sn -2.32 0.64 0.12", "Sn -0.61 -2.33 0.12", "S 1.06 2.69 1.35", "S 2.87 -0.42 1.35", "Sn 1.09 0.63 -1.25", "S -2.53 -1.45 -1.44", "S -2.44 -3.51 1.57", "S -4.26 -0.36 1.57", "S 1.45 -3.61 1.41", "S -2.41 3.07 1.42"]}, {"charge": -1, "method": "HSE06", "net_spin_μB": 1, "structure": "One Sn lies 1.12 Å along the normal and 0.15 Å sideways from a site of Sn, with 3 S at 2.43 (×2) and 2.48 Å and 1 Hf at 2.76 Å. From it, that site's other neighbours are 2 S at 3.31 Å. One Hf lies 0.12 Å beyond the sheet's outer plane of atoms, bridging two atoms, with 2 S at 2.39 Å and 3 Sn at 2.76 and 3.21 (×2) Å. A site of S is empty, and around it Sn–Sn is 3.42 Å, against 3.66 Å in the perfect sheet. Those two sites are 2.56 Å apart. The sheet bends by 0.2 Å across the cell.", "largest_moments_μB": ["Hf 0.24", "Sn 0.05", "Sn 0.05", "Sn 0.05", "Sn 0.05"], "Bader_charges_e": ["Sn +1.08", "Hf +1.64"], "one_electron_levels_in_the_gap_eV": {"HSE06": ["0.36: up, filled, 64% on S, 19% on Sn, 18% on Hf", "0.68: up, filled, 55% on S, 25% on Sn, 20% on Hf", "1.07: up, filled, 63% on S, 29% on Sn, 9% on Hf", "2.11: up, filled, 54% on S, 29% on Sn, 17% on Hf", "0.10: down, filled, 92% on S, 8% on Sn", "0.39: down, filled, 64% on S, 19% on Sn, 18% on Hf", "0.72: down, filled, 56% on S, 26% on Sn, 19% on Hf", "1.09: down, filled, 63% on S, 29% on Sn, 8% on Hf"], "r²SCAN+rVV10 with spin–orbit coupling": ["0.07 (×2): filled", "0.11 (×3): filled", "0.30 (×2): filled", "0.58: filled", "0.61: filled", "0.99 (×2): filled", "1.75: filled"]}, "charge_correction_eV": 0.51, "nearest_atoms": ["Sn 0.73 0.42 -1.29", "Hf 0.24 0.14 1.42", "S 0.70 2.48 1.30", "S 2.50 -0.63 1.31", "Sn -0.95 -2.52 0.08", "Sn -2.66 0.44 0.08", "S 1.02 -1.86 -2.08", "S -1.10 1.81 -2.08", "S 2.84 1.64 -1.77", "Sn 4.51 0.47 -0.14", "Sn 2.66 3.67 -0.14", "S -2.80 -3.72 1.55", "S -4.62 -0.57 1.54", "S -2.89 -1.67 -1.48", "Sn 2.64 -2.75 -0.25", "Sn -1.06 3.66 -0.25", "S 1.07 -3.83 1.42", "S -2.79 2.84 1.42"]}], "lowest_neutral_shapes_of_the_search": [{"method": "r²SCAN+rVV10, roughly, in the small cell", "above_the_lowest_eV": 0.0, "net_spin_μB": 0, "structure": "One Hf lies 0.25 Å outwards and 1.34 Å sideways from a site of S, with 2 S at 2.38 Å and 3 Sn at 2.76 and 3.20 (×2) Å. Of the host's atoms, these have drawn apart: S–Sn from 2.57 to 3.31 Å (×2). The sheet bends by 0.2 Å across the cell."}, {"method": "r²SCAN+rVV10, roughly, in the small cell", "above_the_lowest_eV": 0.51, "net_spin_μB": 0, "structure": "One Hf lies 0.14 Å beyond the sheet's outer plane of atoms, bridging two atoms, with 2 S at 2.43 and 2.46 Å and 4 Sn at 2.81 (×2), 3.31 and 3.47 Å. A site of S is empty, and around it Sn–Sn is 3.48 (×2) and 3.52 Å, against 3.66 Å in the perfect sheet. Of the host's atoms, these have drawn apart: S–Sn from 2.57 to 3.17 Å and S–Sn from 2.57 to 3.18 Å. The sheet bends by 0.2 Å across the cell."}, {"method": "r²SCAN+rVV10, roughly, in the small cell", "above_the_lowest_eV": 0.52, "net_spin_μB": 0, "structure": "One Hf lies 0.12 Å outwards and 1.30 Å sideways from a site of S, with 3 S at 2.48, 2.63 and 2.68 Å and 4 Sn at 2.76, 2.97, 3.32 and 3.52 Å. Of the host's atoms, these have drawn apart: S–Sn from 2.57 to 3.20 Å, S–Sn from 2.57 to 3.30 Å and S–Sn from 2.57 to 3.43 Å. The sheet bends by 0.3 Å across the cell."}], "the_same_neutral_atoms_as_another_defect": {"lower_by_eV": {"HSE06": 2.81, "r²SCAN+rVV10": 2.66}, "method": "HSE06", "net_spin_μB": 0, "structure": "One Sn lies 1.99 Å beyond the sheet's outer plane of atoms, in a hollow, with 3 S at 2.53, 2.60 and 2.65 Å and 1 Hf at 3.28 Å. One Hf lies 0.33 Å along the normal and 0.48 Å sideways from a site of Sn, with 5 S at 2.40, 2.53, 2.64, 2.71 and 2.74 Å and 3 Sn at 3.18, 3.21 and 3.28 Å. A site of S is empty, and around it Sn–Sn is 3.42 Å, against 3.66 Å in the perfect sheet. Those two sites are 2.56 Å apart. Of the host's atoms, these have drawn apart: S–Sn from 2.56 to 3.09 Å, S–Sn from 2.56 to 3.31 Å and S–Sn from 2.56 to 3.84 Å. The sheet bends by 0.2 Å across the cell."}, "run_times": ["r²SCAN+rVV10 single point in our DFT code (36 atoms): 12 s on 4 vCPUs (AMD EPYC).", "r²SCAN+rVV10 rough relaxations of the search, up to eight in turn, in our DFT code, 19 runs (36 atoms): 38 to 1,313 s each on 4 vCPUs (AMD EPYC 9755).", "relaxations with a learned potential, and not DFT (36 atoms): 3 s on one shared H100.", "r²SCAN+rVV10 single point in our DFT code, 7 runs (108 atoms): 27 to 125 s each on 16 vCPUs (AMD EPYC, AMD EPYC 9755, Intel Xeon 6975P-C, Intel Xeon Platinum 8488C).", "r²SCAN+rVV10 relaxation in our DFT code, 8 runs (108 atoms): 126 to 441 s each on 16 vCPUs (AMD EPYC 9755).", "HSE06 single point in our DFT code (108 atoms): 14 s on one H100.", "HSE06 relaxation in our DFT code, 17 runs (108 atoms): 13 to 30 s each on one H100.", "r²SCAN+rVV10 search for a lower electronic state in our DFT code, 6 runs (108 atoms): 271 to 404 s each on 16 vCPUs (AMD EPYC 9755, Intel Xeon 6975P-C).", "HSE06 search for a lower electronic state in our DFT code, 6 runs (108 atoms): 30 to 58 s each on one H100.", "screened hybrid single point in our DFT code (108 atoms): 26 s on one H200.", "screened hybrid single point with a search for a lower electronic state in our DFT code, 5 runs (108 atoms): 35 to 94 s each on one H100.", "rev-vdW-DF2 single point in our DFT code (108 atoms): 23 s on 16 vCPUs (AMD EPYC).", "rev-vdW-DF2 relaxation with a search for a lower electronic state in our DFT code, 5 runs (108 atoms): 121 to 320 s each on 16 vCPUs (AMD EPYC 9755).", "r²SCAN+rVV10 spin–orbit single point in our DFT code (108 atoms): 13 s on one H200.", "r²SCAN+rVV10 spin–orbit single point with a search for a lower electronic state in our DFT code, 5 runs (108 atoms): 15 to 28 s each on one H100."]}